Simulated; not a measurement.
{"formula": "BaSrTi2OSe2F2", "space_group": "I4mm", "property": "magnetic ground state among collinear orders", "method": {"name": "r²SCAN", "program": "dft", "known_error": "On oxides and halides that come out as metals without a U in our tests, it told rightly whether a magnet has a net moment or is an antiferromagnet in 25 of 44, and gave moments to 32 of 38 that have no magnetic order. Its competing phases and elements may have used any of our builds. Put on one zero, their energies agreed within 0.13 meV per atom in nine of ten, but about one magnetic run in fifty ended in another state."}, "notes": ["The moments are spins alone, and a site's is that within a sphere whose radius is about 0.4 of its atom's shortest bond.", "Without a U, r²SCAN can turn an insulating oxide or halide with moments into a metal.", "r²SCAN can give a metal moments that are too large, or that the real one lacks, and can choose the wrong order."], "caution": "Some of these results are doubtful; see the notes after them.", "values": {"magnetic_order": "antiferromagnetic", "kind_of_order_is_decided_in_this_method": true, "net_moment_μB_per_formula_unit": 0.0, "site_moments_μB": {"Ti": [0.91, -0.91]}, "list_of_orders": [{"order": "spins opposed in all of the Ti–Ti pairs at 2.94 Å, none at 4.16 Å and none at 9.66 Å", "energy_meV_per_magnetic_atom": -101}, {"order": "the ground state's order (spins opposed in all of the Ti–Ti pairs at 2.94 Å, none at 4.16 Å and all at 9.66 Å)", "energy_meV_per_magnetic_atom": -97}, {"order": "spins opposed in half of the Ti–Ti pairs at 2.94 Å, half at 4.16 Å and half at 9.66 Å", "energy_meV_per_magnetic_atom": -6.2}, {"order": "parallel spins", "energy_meV_per_magnetic_atom": 0}, {"order": "spins opposed in half of the Ti–Ti pairs at 2.94 Å, all at 4.16 Å and all at 9.66 Å (0.7 μB on Ti)", "energy_meV_per_magnetic_atom": 1.9}]}, "structure": {"cell": {"a": 4.162, "c": 19.319}, "sites": [["Ba", "2a", 0, 0, 0], ["Sr", "2a", 0, 0, 0.3462], ["Ti", "4b", 0, 0.5, 0.1766], ["O", "2a", 0, 0, 0.1775], ["Se", "2a", 0, 0, 0.5847], ["Se", "2a", 0, 0, 0.769], ["F", "4b", 0, 0.5, 0.4171]], "relaxed_in": "r²SCAN", "starting_structure": "a calculated one from the Open Quantum Materials Database"}, "ground_state": {"method": "r²SCAN", "program": "dft", "energy_above_hull_meV_per_atom": 70}, "notes_on_the_results": {"notes": ["By their coarse meshes of k-points, the list's energies can be several meV off.", "Spins are opposed in all of the Ti–Ti pairs at 2.94 Å and in none at 4.16 Å. The spins form alternating (101) layers, 2.0 Å apart. The pairs that O bridges at over 140° are Ti–O–Ti at 4.16 Å (179°), all parallel.", "This is the lowest state found from 15 collinear starts. The list's distances and energies, per Ti, are from rougher runs with fewer k-points, on one structure close to the final one. With the two compared states relaxed and with the full k-points, this state lies 96 meV per Ti below parallel spins. The list leaves out further states, from +0.7 up."]}}